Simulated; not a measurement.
{"formula": "K5AuO2At2", "space_group": "Pbam", "property": "Mössbauer parameters", "of": {"nucleus": "197Au"}, "method": {"name": "r²SCAN+rVV10", "program": "dft", "known_error": "Those of linear gold(I) were 11 to 38% too small, and those of square-planar gold(III) up to 1.9 mm/s off, most of all where the measured one is near zero."}, "notes": ["Spin–orbit coupling is left out, which can move the gradients at and beside Au and At. In our tests it moved some heavy elements' by next to nothing, and Bi's in Bi₂Se₃ by over half.", "The line was fitted to shifts from −1.47 to +2.45 mm/s, so one outside that range may be further off.", "The remaining notes are on the crystal's structure and ground state.", "Nearly all the compounds of At from which the hull is built are copies of like elements' compounds, so a missing competing phase is likelier than usual.", "Spin–orbit coupling, left out unless a result names it, is strong in At. In our r²SCAN tests it raised four astatides' formation energies by 0.2 eV per At atom, lowered KAtF₄'s by as much, and narrowed the astatides' gaps by up to 0.9 eV.", "In our tests on compounds of Rh, Ir, Pd, Pt or Au with oxygen or a halogen, the gap in r²SCAN+rVV10 was typically 30 to 50% narrower than HSE06's, which may itself be too wide."], "values": {"sites": {"Au": {"isomer_shift_mm_per_s": null, "quadrupole_splitting_mm_per_s": -5.69, "Vzz_1e21_V_per_m2": -53.5, "asymmetry": 0.12, "Vzz_axis": "towards a neighbouring O"}}}, "structure": {"cell": {"a": 7.198, "b": 14.065, "c": 5.523}, "sites": [["K", "2a", 0, 0, 0], ["K", "4g", 0.0949, 0.2598, 0], ["K", "4h", 0.166, 0.6001, 0.5], ["Au", "2c", 0, 0.5, 0], ["O", "4g", 0.182, 0.6101, 0], ["At", "4h", 0.1555, 0.8558, 0.5]], "relaxed_in": "r²SCAN+rVV10", "starting_structure": "a guess, made by putting other elements into another crystal's structure, with its cell estimated from like compounds, by learned potentials and a fit to DFT's volumes"}, "ground_state": {"method": "r²SCAN+rVV10", "program": "dft", "energy_above_hull_meV_per_atom": 0, "magnetic_order": "none"}, "notes_on_the_results": {"notes": ["The parameters are for atoms at rest. Velocities are for the γ ray of 77.3 keV. The splitting has the sign of eQVzz, for the ground level's tabulated quadrupole moment Q of +547 mb (Stone, IAEA, INDC(NDS)-0833, 2021).", "At Au the isomer shift comes out as +4.46 mm/s.", "By Löwdin's projections in the DFT code, Au's d orbitals hold 9.53 electrons, and dxy + dx²−y² − (dxz + dyz)/2 − dz² is +0.44, with z along the axis of Vzz. These counts move charge from anions to cations, so they compare only between sites with like neighbours, and to about 0.03 electron. A positive imbalance makes Vzz more positive, but uneven p orbitals, which aren't counted, often outweigh it.", "The isomer shift is against a source in Pt, from the density at the nucleus by a straight line that is fitted to the measured shifts of 12 sites. It misses those by nearly a fifth of their range, so the shift isn't given as a value."]}, "run_times": {"this_property": ["r²SCAN+rVV10 single point with electric field gradients (20 atoms, 80 k-points): 2.1 min on 4 vCPUs (Intel Xeon).", "r²SCAN+rVV10 single point (20 atoms, 80 k-points): 35 s on 16 vCPUs (Intel Xeon).", "Together these used 18 vCPU-minutes."]}}